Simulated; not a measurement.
{"formula": "NiRhCu2", "space_group": "P4mm", "property": "orbital make-up of the electronic states", "method": {"name": "r²SCAN, with Löwdin's projections of the states", "program": "our DFT code", "known_error": "In our tests on 61 crystals, our DFT code and VASP agreed within 0.05 eV on a centre and 1 point on a share nine times in ten, but another choice of orbitals often changes a share by 10 to 60% of itself, and typically moves a centre by 0.1 eV, or by 0.3 for an early metal's d and 0.7 for a metal's p."}, "notes": ["Our DFT code projects the states on free atoms' orbitals, made orthogonal by Löwdin's method, and our own script averages over energy, so counts and shares are approximate.", "A shell's centre is the mean energy of the middle 80% of its filled states, over all its element's atoms, and its marks are the means around their 10% and 90% points. Its count includes its share of the bonds, so a formally empty shell has one too.", "Energies are from the Fermi level, and states are counted down to −12 eV. A shell may have gaps between its marks, so its centre is a mean and needn't be a level. Weight in a distant band can pull a mark far out, and the centre too.", "Densities of states are of both spins, and are converged to about 5%, except beside narrow peaks and in dips. Those at the Fermi level are averaged over about 0.1 eV, so beside a steep edge they take in its tail.", "The rest of the states lies in shells that aren't named, such as most elements' outer s, or in no orbital, as between the atoms. Most metals' empty p shells aren't projected on, so their neighbours' counts and shares take in part of that weight.", "The remaining notes are on the crystal's structure and ground state.", "r²SCAN can give a metal moments that are too large, or that the real one lacks, and can choose the wrong order."], "caution": "The crystal's structure or ground state is in some doubt; see the notes after the results.", "values": {"filled_shells": {"Ni 3d": {"electrons_per_atom": 8.8, "centre_eV": -2.06, "lower_mark_eV": -4.2, "upper_mark_eV": -0.6}, "Rh 4d": {"electrons_per_atom": 8.3, "centre_eV": -2.98, "lower_mark_eV": -5.3, "upper_mark_eV": -0.6}, "Cu 3d": {"electrons_per_atom": 9.8, "centre_eV": -2.85, "lower_mark_eV": -4.4, "upper_mark_eV": -1.5}}, "states_at_the_fermi_level_per_eV_per_atom": 0.59, "mean_states_per_eV_per_atom_in_ranges_from_the_fermi_level": {"−1.5 to 0 eV": 1.35, "−0.3 to 0 eV": 0.6, "0 to 0.3 eV": 0.68, "0 to 1.5 eV": 0.51}, "shares_at_the_fermi_level_percent": {"Ni 3d": 35, "Rh 4d": 34, "Cu 3d": 11, "the rest": 19}, "states_at_the_fermi_level_per_eV_per_atom_of_its_element": {"Ni 3d": 0.83, "Rh 4d": 0.8, "Cu 3d": 0.13}}, "structure": {"cell": {"a": 2.627, "c": 6.922}, "sites": [["Ni", "1a", 0, 0, 0], ["Rh", "1b", 0.5, 0.5, 0.2486], ["Cu", "1a", 0, 0, 0.5186], ["Cu", "1b", 0.5, 0.5, 0.7602]], "relaxed_in": "r²SCAN", "starting_structure": "a calculated one from the Alexandria database"}, "ground_state": {"method": "r²SCAN", "program": "our DFT code", "energy_above_hull_meV_per_atom": 40, "magnetic_order": "ferromagnetic", "kind_of_order_is_decided_in_this_method": false}, "notes_on_the_results": {"notes": ["Within 1.5 eV of the Fermi level the density of states, per eV and atom and averaged over about 0.1 eV, is highest (1.97) at −1.30 eV. Within 1.5 eV of the Fermi level it is lowest (0.26) at the upper end of that range.", "The remaining notes are on the crystal's structure and ground state.", "The magnetic order is undecided, since the lowest states are too close to rank with confidence.", "The ground state leaves out spin–orbit coupling, which is strong on Rh, and can change or remove the moments, and with them the order and any gap."]}, "run_times": {"this_property": ["Our DFT code, r²SCAN single point with density of states (4 atoms, 845 k-points, 6,250-point k-mesh for the density of states, spin-polarised): 2.0 min on 4 vCPUs (AMD EPYC)."]}}